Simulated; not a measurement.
{"formula": "CaSc2Mg", "space_group": "P4mm", "property": "electric field gradients and quadrupole couplings", "method": {"name": "r²SCAN", "program": "our DFT code", "known_error": "In our tests on 74 crystals, none a known magnet or with a U, 83 quadrupole couplings lay typically 10% from the measured ones, but small ones can be far off, and in four salts with nearly degenerate d orbitals Fe's Mössbauer splittings were mostly 1.6 to 3 times too large."}, "notes": ["The gradients are for atoms at rest. Vzz is the tensor's principal value of largest size. A coupling is the size of eQVzz/h, for the isotope's tabulated quadrupole moment Q (Stone, IAEA, INDC(NDS)-0833, 2021). A site's number counts its element's sites in the structure's order.", "The gradients are those of the magnetic state, whose order, uneven filling of the orbitals or slight distortion can give a site a gradient or an asymmetry that the structure's symmetry forbids. Where it makes a site's atoms differ, the largest is given. An NQR line leaves out the hyperfine field of that order, which would split it.", "The remaining notes are on the crystal's structure and ground state.", "r²SCAN can give a metal moments that are too large, or that the real one lacks, and can choose the wrong order."], "caution": "Some of these results are doubtful; see the notes after them.", "structure": {"cell": {"a": 3.494, "c": 9.142}, "sites": [["Ca", "1a", 0, 0, 0], ["Sc", "1a", 0, 0, 0.481], ["Sc", "1b", 0.5, 0.5, 0.704], ["Mg", "1b", 0.5, 0.5, 0.2642]], "relaxed_in": "r²SCAN", "starting_structure": "a calculated one from the Alexandria database"}, "values": {"sites": {"Ca": {"Vzz_1e21_V_per_m2": -1.05, "asymmetry": 0.0, "isotope": "43Ca", "quadrupole_coupling_size_MHz": 1.04, "highest_NQR_line_MHz": 0.223}, "Sc1": {"Vzz_1e21_V_per_m2": 0.87, "asymmetry": 0.0, "Vzz_axis": "along c", "isotope": "45Sc", "quadrupole_coupling_size_MHz": 4.65, "highest_NQR_line_MHz": 0.995}, "Sc2": {"Vzz_1e21_V_per_m2": 0.47, "asymmetry": 0.0, "Vzz_axis": "along c", "isotope": "45Sc", "quadrupole_coupling_size_MHz": 2.51, "highest_NQR_line_MHz": 0.538}, "Mg": {"Vzz_1e21_V_per_m2": -0.14, "asymmetry": 0.0, "isotope": "25Mg", "quadrupole_coupling_size_MHz": 0.665, "highest_NQR_line_MHz": 0.2}}}, "ground_state": {"method": "r²SCAN", "program": "our DFT code", "energy_above_hull_meV_per_atom": 102, "magnetic_order": "ferromagnetic", "kind_of_order_is_decided_in_this_method": false}, "repeats": [{"of": "a calculation of field gradients", "report": ["Electric field gradients at Sc, by VASP in r²SCAN, for the crystal at rest. Vzz is the tensor's principal value of largest size, in 10²¹ V/m², and η its asymmetry. C_Q is the size of eQVzz/h, for ⁴⁵Sc, which has spin 7/2 and Q = −220 mb. Every atom is held where it was in our DFT code's calculation of the field gradients.", "Sc1: Vzz = +0.94 along c and η = 0, so ⁴⁵Sc has C_Q = 5.01 MHz and its highest NQR line at 1.07 MHz.", "Sc2: Vzz = +0.49 along c and η = 0, so ⁴⁵Sc has C_Q = 2.62 MHz and its highest NQR line at 0.562 MHz.", "Of these sites Sc1 counts, since its gradient is the largest.", "Vzz at other sites: Ca −1.01, Mg −0.18.", "In our tests in r²SCAN, gradients of under 10²¹ V/m² differed between the two codes by 0.09 × 10²¹ or more at one site in ten.", "The number of sites follows from the structure, which the repeat holds, so it isn't checked."]}], "notes_on_the_results": {"notes": ["At Ca and Mg, a coarser mesh of k-points may change the gradient by up to a quarter, or by 0.04 × 10²¹ V/m² where it is small.", "The remaining notes are on the crystal's structure and ground state.", "The magnetic order is undecided, since the lowest states are too close to rank with confidence."]}, "run_times": {"this_property": ["Our DFT code, r²SCAN single point with electric field gradients, 2 runs (4 atoms, spin-polarised): 54 s (3,468 k-points) and 2.3 min (9,216 k-points) on 16 vCPUs (Intel Xeon)."]}}